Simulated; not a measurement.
{"formula": "YMg", "space_group": "Pm-3m", "property": "the elastic constants, and the bulk, shear and Young's moduli, in a hybrid", "method": {"name": "small strains in a hybrid, starting from the crystal as relaxed in B3LYP", "program": "dft", "run_in": "B3LYP", "as_run": ["The DFT code strained the relaxed crystal in B3LYP. Its stresses are corrected for a coarse k-mesh by runs of r²SCAN. r²SCAN has next to no gap there, so that correction is rough. With unscreened exchange a metal's shear constants may be further off."], "in_general": "The crystal is strained slightly along each independent direction, in the hybrid that relaxed it and its own magnetic order. Each cell's atoms are relaxed on a coarse k-mesh, and r²SCAN's change of stress on a fine one corrects for that, except in a magnetic or correlated insulator, or where a strain nearly closes r²SCAN's gap. The moduli are Hill's means at 0 K. The DFT code relaxes the crystal and each strained cell's atoms, and gives the stresses. Our own scripts combine them and fit the constants.", "caveats": ["Those differ slightly, which adds to the error of any difference between the runs, and can by itself fail a check."]}, "caution": "Some of these results are doubtful; see the notes after them.", "values": {"bulk_modulus_in_GPa": 43, "shear_modulus_in_GPa": 24, "Young's_modulus_in_GPa": 60}, "structure": {"cell": {"a": 3.825}, "sites": [["Y", "1a", 0, 0, 0], ["Mg", "1b", 0.5, 0.5, 0.5]], "relaxed_in": "B3LYP", "starting_structure": "a measured one from the Crystallography Open Database"}, "notes_on_the_results": {"notes": ["The DFT code strained the relaxed crystal in B3LYP. Its stresses are corrected for a coarse k-mesh by runs of r²SCAN. r²SCAN has next to no gap there, so that correction is rough. With unscreened exchange a metal's shear constants may be further off.", "Elastic constants in GPa (atoms relaxed under strains of about 2%): C₁₁ = 57.6, C₁₂ = 35.8, C₄₄ = 39.9.", "A polycrystal, by Hill's mean: bulk modulus 43.1 GPa, shear modulus 23.8 GPa, Young's modulus 60.3 GPa, Poisson's ratio 0.27. The crystal is so anisotropic that the mean is only a rough guide, since Reuss's and Voigt's bounds put the shear modulus between 19.3 and 28.3 GPa.", "With 1,372 k-points on the coarse mesh in place of 864, the bulk and shear moduli are 43.0 and 23.7 GPa, and single strains' stiffnesses move by up to 3%.", "Held at the hybrid's lattice and not its own, and with its atoms relaxed, r²SCAN gives a bulk modulus of 43.1 GPa and a shear modulus of 25.5 GPa."], "on_the_method": {"caveats": ["With 1,372 k-points on the coarse mesh in place of 864, the bulk and shear moduli are 43.0 and 23.7 GPa, and single strains' stiffnesses move by up to 3%."]}}, "run_times": {"this_calculation": ["r²SCAN relaxation in a fixed cell for the elastic constants (2 atoms, 21×21×21 k-mesh, 1 step): 6 s on 4 vCPUs (AMD EPYC).", "r²SCAN relaxation in a fixed cell for the elastic constants, 2 runs (2 atoms, 21×21×21 k-mesh, 1 step): 6 to 12 s each on 16 vCPUs.", "B3LYP relaxation in a fixed cell for the elastic constants, 2 runs (2 atoms, 864 k-points, 1 step): 40 s each on 16 vCPUs (Intel Xeon).", "r²SCAN single point for the elastic constants, 4 runs (2 atoms): from 6 s (864 k-points) to 6 s (1,372 k-points) on 4 vCPUs, summing to 24 s.", "r²SCAN single point for the elastic constants, 2 runs (2 atoms, 21×21×21 k-mesh): 17 to 28 s each on 4 vCPUs.", "B3LYP single point for the elastic constants, 2 runs (2 atoms, 1,372 k-points): 81 s to 1.7 min each on 16 vCPUs.", "Together these used 80 vCPU-minutes."]}}